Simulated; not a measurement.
{"formula": "HfNi2Pd", "space_group": "P4/mmm", "property": "orbital make-up of the electronic states", "method": {"name": "r²SCAN, with Löwdin's projections of the states", "program": "our DFT code", "known_error": "In our tests on 61 crystals, our DFT code and VASP agreed within 0.05 eV on a centre and 1 point on a share nine times in ten, but another choice of orbitals often changes a share by 10 to 60% of itself, and typically moves a centre by 0.1 eV, or by 0.3 for an early metal's d and 0.7 for a metal's p."}, "notes": ["Our DFT code projects the states on free atoms' orbitals, made orthogonal by Löwdin's method, and our own script averages over energy, so counts and shares are approximate.", "A shell's centre is the mean energy of the middle 80% of its filled states, over all its element's atoms, and its marks are the means around their 10% and 90% points. Its count includes its share of the bonds, so a formally empty shell has one too.", "Energies are from the Fermi level, and states are counted down to −12 eV, or −17 for Hf 5d. A shell may have gaps between its marks, so its centre is a mean and needn't be a level. Weight in a distant band can pull a mark far out, and the centre too.", "Densities of states are of both spins, and are converged to about 5%, except beside narrow peaks and in dips. Those at the Fermi level are averaged over about 0.1 eV, so beside a steep edge they take in its tail.", "These states are calculated without spin–orbit coupling, which would split Hf 5d."], "caution": "Some of these results are doubtful; see the notes after them.", "structure": {"cell": {"a": 3.842, "c": 3.716}, "sites": [["Hf", "1a", 0, 0, 0], ["Ni", "2e", 0, 0.5, 0.5], ["Pd", "1c", 0.5, 0.5, 0]], "relaxed_in": "r²SCAN", "starting_structure": "a calculated one from the Alexandria database"}, "values": {"filled_shells": {"Hf 5d": {"electrons_per_atom": 3.1, "centre_eV": -4.0, "lower_mark_eV": -6.1, "upper_mark_eV": -1.9}, "Ni 3d": {"electrons_per_atom": 8.9, "centre_eV": -2.59, "lower_mark_eV": -4.3, "upper_mark_eV": -1.6}, "Pd 4d": {"electrons_per_atom": 9.2, "centre_eV": -4.73, "lower_mark_eV": -6.0, "upper_mark_eV": -2.4}}, "states_at_the_fermi_level_per_eV_per_atom": 0.22, "mean_states_per_eV_per_atom_in_ranges_from_the_fermi_level": {"−1.5 to 0 eV": 0.37, "−0.3 to 0 eV": 0.079, "0 to 0.3 eV": 0.56, "0 to 1.5 eV": 1.06}, "shares_at_the_fermi_level_percent": {"Ni 3d": 40, "Hf 5d": 14, "Pd 4d": 2, "the rest": 44}, "states_at_the_fermi_level_per_eV_per_atom_of_its_element": {"Hf 5d": 0.12, "Ni 3d": 0.18, "Pd 4d": 0.02}}, "ground_state": {"method": "r²SCAN", "program": "our DFT code", "energy_above_hull_meV_per_atom": 65, "magnetic_order": "none"}, "notes_on_the_results": {"notes": ["Within 1.5 eV of the Fermi level the density of states, per eV and atom and averaged over about 0.1 eV, is highest (1.81) at +0.55 eV. It stays above half of that from +0.33 to +1.28 eV. Within 1.5 eV of the Fermi level it is lowest (0.034) at −0.40 eV.", "The rest of the states lies in shells that aren't named, such as most elements' outer s, or in no orbital, as between the atoms. At the Fermi level it is so large that the named shells are a poor description. Most metals' empty p shells aren't projected on, so their neighbours' counts and shares take in part of that weight."]}, "run_times": {"this_property": ["Our DFT code, r²SCAN single point with density of states (4 atoms, 810 k-points, 5,202-point k-mesh for the density of states): 26 s on 4 vCPUs (AMD EPYC)."]}}